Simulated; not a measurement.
{"formula": "Fe3Rh", "space_group": "Immm", "property": "magnetocrystalline anisotropy and orbital moments", "method": {"name": "r²SCAN with spin–orbit coupling, in the projected form, by second variation, summed by tetrahedra", "program": "dft", "known_error": "On 20 ferromagnetic metals in our tests, given their measured structures and orders, it had the measured easy direction for 16 and the anisotropy constant within a factor of two for 10, but another order can reverse its sign. r²SCAN has no unique form for spins that can tilt. On 60 random magnets with small cells, in the DFT code but with smearing, older PAW data and coarser k-meshes, the spin–orbit part in its multicollinear form, which we trust less, differed from the projected form's by a median of 21%, and had the other sign for 6. In the projected form, second variation came within 10% of self-consistent runs for 56 of the 58 of those that had both."}, "notes": ["The anisotropy field is 2K/M, the magnetic hardness is √(K/μ₀M²), and the bound on the energy product is for a coercivity as large as that field.", "The anisotropy is for 0 K, and includes the dipolar energy. We haven't tested the orbital moments against measurements.", "An element's sites are numbered as they come in the structure.", "The remaining notes are on the crystal's structure and ground state.", "r²SCAN puts the magnetic metals Cr, Fe and Co too low in energy beside many of their compounds, so one that has been made can seem unstable, most of all where that element is among its competing phases.", "r²SCAN can give a metal moments that are too large, or that the real one lacks, and can choose the wrong order."], "caution": "The crystal's structure or ground state is in some doubt; see the notes after the results.", "values": {"anisotropy_constant_MJ_per_m3": 0.33, "anisotropy_energy_meV_per_magnetic_atom": 0.035, "easy_axis": "a", "direction_is_clear_of_the_k_point_error": true, "anisotropy_field_T": 0.37, "magnetic_hardness_parameter": 0.29, "bound_on_the_energy_product_kJ_per_m3": 550, "spin_magnetisation_T": 2.23, "orbital_moments_μB": {"spins along a": {"Fe1": 0.061, "Fe2": 0.06, "Rh": 0.065}, "spins along c": {"Fe1": 0.06, "Fe2": 0.055, "Rh": 0.059}}}, "measured": ["Measured on Fe0.75Rh0.25 (alloy): saturation moment per atom 2.39 μB (0 K)."], "structure": {"cell": {"a": 2.923, "b": 4.146, "c": 8.329}, "sites": [["Fe", "2a", 0, 0, 0], ["Fe", "4j", 0.5, 0, 0.2477], ["Rh", "2c", 0.5, 0.5, 0]], "relaxed_in": "r²SCAN", "starting_structure": "a calculated one from the Alexandria database"}, "ground_state": {"method": "r²SCAN", "program": "dft", "energy_above_hull_meV_per_atom": 17, "magnetic_order": "ferromagnetic"}, "notes_on_the_results": {"notes": ["Spin–orbit coupling is added to the collinear state by second variation. In r²SCAN the spin moments within atomic spheres are Fe1 3.09, Fe2 3.00, Rh 1.00 μB. The magnetic atoms are taken to be those of Fe1 and Fe2.", "The easiest direction is a. Spins along c cost 0.0346 meV per magnetic atom more, and along b, the hardest, 0.0355. The barrier between the first two is K = 0.330 MJ/m³, to within about 0.035 from the k-points and how they are summed.", "In meV per magnetic atom, the energy along c less that along a is made of +0.0294 from spin–orbit coupling in second variation with smearing, +0.0004 from removing the smearing and +0.0048 from the dipolar fields between the atoms (without a sample's shape). Half the change in each element's spin–orbit energy is Fe +0.0538, Rh −0.0254. That splits what two elements cause together equally between them, and would add up to the first part if second order were exact.", "Orbital moments are means over a site's atoms, projected on orthogonalised (Löwdin) atomic orbitals, in second variation, and positive where parallel to the atom's spin.", "The dipolar part is summed over the spin density of the run without spin–orbit coupling. It leaves out each atom's field on itself, taking an atom to be all the points that lie nearest to it. With touching spheres as the atoms, it would be +0.0044 meV per magnetic atom, in place of +0.0048.", "In its projected form, r²SCAN sees the spin density only along the direction that is being tested, so a tilt of the spins away from that direction has no exchange field.", "The finest k-mesh has 7,776 points. The directions' energies are summed on it by tetrahedra, which have no smearing but converge more slowly with the k-mesh. The density, the spin and orbital moments and the elements' shares have a Gaussian smearing of 0.1 eV. The PAW data and the cutoff, of 561 eV, are the defaults of the DFT code.", "The remaining notes are on the crystal's structure and ground state.", "The crystal lies 17 meV per atom above another structure of this formula, one from Alexandria in space group P4/mmm.", "The ground state leaves out spin–orbit coupling, which is strong on Rh, and can change or remove the moments, and with them the order and any gap."]}, "run_times": {"this_property": ["r²SCAN single point (4 atoms, 972 k-points, spin-polarised): 46 s on 4 vCPUs (Intel Xeon).", "NumPy and SciPy, dipolar sum over the spin density: 4 s on 4 vCPUs (Intel Xeon).", "r²SCAN single point with force-theorem magnetic anisotropy, continued from the converged state (4 atoms, 972 k-points, 7,776-point k-mesh for the non-self-consistent bands, spin-polarised): 6.2 min on 4 vCPUs (Intel Xeon).", "Together these used 28 vCPU-minutes."]}}